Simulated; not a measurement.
{"formula": "TiIr", "space_group": "Pm-3m", "property": "surface energy and work function", "of": {"face": "(1 1 0)", "termination": "TiIr, with TiIr at 2.20 Å beneath it as cut"}, "method": {"name": "r²SCAN on a slab", "program": "dft", "known_error": "In our r²SCAN tests on four faces of Fe and Ni, work functions were 0.25 to 1.0 eV too low, and Fe's mean surface energy matched measurement; other magnets' are untested."}, "notes": ["The slab was started in the crystal's magnetic order, and no other was tried at the face.", "The surface stress is rough: in our test on one face of a metal, it went from 0.8 to 1.9 N/m with the mesh and the thickness.", "The moments are sizes, for each element's outermost atoms, however deep those lie. Each is within a sphere whose radius is about 0.4 of its atom's shortest bond, so a change in that bond at the face changes the value by that alone.", "The cut breaks 29.3 Ti–Ir (2.69 Å), 14.7 Ir–Ir (3.11 Å) and 14.7 Ti–Ti (3.11 Å) bonds per nm², for the two new faces together.", "The slab is bare and stoichiometric. A learned potential (PET-OMat) chose its cut and starting positions, from which r²SCAN relaxed it, with its middle held. A reconstruction may have been missed, and no other thickness was tried.", "The values leave out spin–orbit coupling.", "The remaining notes are on the crystal's structure and ground state.", "A real form can lie above another if it is made at high pressure or temperature. DFT can also misrank two forms, as r²SCAN puts rutile above anatase, and hcp Co above bcc.", "The magnetic orders were compared without spin–orbit coupling, which is strong on Ir, and can change which is lowest."], "caution": "The crystal's structure or ground state is in some doubt; see the notes after the results.", "values": {"surface_energy_J_per_m2": 1.52, "work_function_eV": 4.21, "tensile_surface_stress_averaged_over_directions_N_per_m": 5.1, "outer_atoms_move_out_from_slab_middle_A": {"Ti": 0.1, "Ir": -0.2}, "moment_within_spheres_of_topmost_atoms_μB": {"Ir": 0.01}, "their_moment_within_spheres_in_the_crystal_μB": {"Ir": 0.46}}, "structure": {"cell": {"a": 3.106}, "sites": [["Ti", "1a", 0, 0, 0], ["Ir", "1b", 0.5, 0.5, 0.5]], "relaxed_in": "r²SCAN", "starting_structure": "a calculated one from the Materials Project", "slab": {"atoms": 14, "thickness_A": 15.4, "surface_cell": {"a": 3.11, "b": 4.39, "gamma": 90.0}}}, "ground_state": {"method": "r²SCAN", "program": "dft", "energy_above_hull_meV_per_atom": 112, "magnetic_order": "ferromagnetic"}, "notes_on_the_results": {"notes": ["The remaining notes are on the crystal's structure and ground state.", "The crystal lies 112 meV per atom above another structure of this formula, one from OQMD in space group Cmmm.", "DFT often gives a metal weak moments that the real one lacks, so this one's may not be real."]}, "run_times": {"this_property": ["The learned potential PET-OMat, first guess at the structure, which DFT may not use (2 atoms): 8 s on 4 vCPUs (AMD EPYC).", "The learned potential PET-OMat, screening and relaxations of candidate slabs, 3 runs (at most 96 atoms): from 24 s (1 face) to 66 s (7 faces) on 16 vCPUs (AMD EPYC), summing to 2.0 min.", "r²SCAN relaxation in a fixed cell, 11 runs (spin-polarised, cell with vacuum): from 31 s (14 atoms, 108 k-points, 5 steps) to 3.8 min (28 atoms, 45 k-points, 9 steps) on 16 vCPUs, summing to 14 min.", "r²SCAN single point, 6 runs (cell with vacuum): from 34 s (14 atoms, 169 k-points, spin-polarised) to 61 s (20 atoms, 169 k-points, spin-polarised) on 16 vCPUs, summing to 4.7 min.", "r²SCAN single point, 5 runs: from 23 s (4 atoms, 3,549 k-points, spin-polarised) to 2.9 min (4 atoms, 3,848 k-points, spin-polarised) on 4 vCPUs, summing to 6.3 min.", "Together these used 6.1 vCPU-hours.", "These runs were for 6 cuts of its faces together."]}}